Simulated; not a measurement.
{"formula": "MgGeS3", "space_group": "P2_1/c", "property": "Bader charges", "method": {"name": "r²SCAN+rVV10, with Bader's analysis of the density", "program": "our DFT code", "known_error": "In our tests on over 100 crystals, our DFT code's and VASP's mean charges of an element differed by 0.01 e in the median, and by about 0.3 e at most, in perchlorates, where our DFT code's match a calculation with all the electrons."}, "notes": ["Sites are numbered by element in the order of the structure's list, and are given only where an element's atoms differ by 0.05 e or more.", "A Bader charge is not an oxidation state: in a salt it's usually smaller, and in an alloy it also counts how the atoms share the space.", "Our own script averages the atoms' charges, and gives any maximum of the density on a bond between two like atoms of a non-metal or metalloid to those atoms.", "The remaining notes are on the crystal's structure and ground state.", "The gap in r²SCAN+rVV10 is typically 20 to 30% too narrow, by our tests."], "values": {"mean_charges_e": {"Mg": 1.69, "Ge": 1.43, "S": -1.04}, "charges_of_unlike_sites_e": {"S1": -1.26, "S2": -1.15, "S3": -0.72}, "mean_basin_volumes_Å3": {"Mg": 6.4, "Ge": 12.7, "S": 32.8}}, "structure": {"cell": {"a": 8.543, "b": 8.462, "c": 6.748, "beta": 94.49}, "sites": [["Mg", "4e", 0.0215, 0.0746, 0.2241], ["Ge", "4e", 0.304, 0.6955, 0.4908], ["S", "4e", 0.082, 0.664, 0.9496], ["S", "4e", 0.2145, 0.0494, 0.9683], ["S", "4e", 0.4642, 0.751, 0.7555]], "relaxed_in": "r²SCAN+rVV10", "starting_structure": "a calculated one from the Open Quantum Materials Database"}, "ground_state": {"method": "r²SCAN+rVV10", "program": "our DFT code", "energy_above_hull_meV_per_atom": 83, "magnetic_order": "none"}, "notes_on_the_results": {"notes": ["The basins leave out 3% of the cell, where the density is under 0.001 electrons per bohr³."]}, "run_times": {"this_property": ["Our DFT code, r²SCAN+rVV10 single point with Bader charges (20 atoms, 90 k-points): 18 s on 16 vCPUs (AMD EPYC)."]}}